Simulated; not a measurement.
{"formula": "CoCO3", "space_group": "R-3c", "property": "relaxed structure and ground state", "method": {"name": "vdW-DF2", "program": "VASP 6.6.1", "in_general": "The crystal is relaxed with density functional theory in VASP, a plane-wave PAW code, using vdW-DF2, a nonlocal van der Waals functional, with spin. DFT starts from a learned potential's guess (PET-MAD or PET-OMat) where that lies near the starting structure, and from the starting structure too where the guess goes far. A few collinear magnetic orders are tried wherever a moment survives, and the relaxation keeps the starting symmetry unless such an order lowers it. All this is at 0 K, for perfectly ordered crystals, without zero-point energy, spin–orbit coupling or a Hubbard U. VASP gives the energies, forces and stresses, and our own optimiser moves the atoms and the cell, with the stress corrected for the finite cutoff.", "caveats": ["This functional's exchange is a GGA's, which makes a magnetic insulator's gap far too narrow, or closes it. In our test rev-vdW-DF2 gave NiCl₂ 1.0 eV, where HSE06 gave 4.2."]}, "notes": ["This functional's exchange is a GGA's, which makes a magnetic insulator's gap far too narrow, or closes it. In our test rev-vdW-DF2 gave NiCl₂ 1.0 eV, where HSE06 gave 4.2."], "values": {"volume_Å3_per_atom": 10.02, "density_g_per_cm3": 3.94, "formation_energy_eV_per_atom": -1.303, "band_gap_eV": 0.74, "least_direct_gap_eV": 0.88, "magnetic_order": "antiferromagnetic", "net_spin_moment_μB_per_formula_unit": 0.0, "largest_atomic_spin_moment_μB": 2.51}, "structure": {"cell": {"a": 4.766, "c": 15.273}, "sites": [["Co", "6b", 0, 0, 0], ["C", "6a", 0, 0, 0.25], ["O", "18e", 0.2735, 0, 0.25]], "relaxed_in": "vdW-DF2", "starting_structure": "a measured one from the Crystallography Open Database", "before_relaxation": {"space_group": "R-3c", "cell": {"a": 4.662, "c": 14.963}, "sites": [["Co", "6b", 0, 0, 0], ["C", "6a", 0, 0, 0.25], ["O", "18e", 0.2766, 0, 0.25]]}}, "measured": ["Measured at an unlisted temperature: a = 4.662 Å and c = 14.963 Å (Pertlik, Acta Crystallographica C, 1986; COD 9007713). The relaxed volume is 6.7% larger. In the measured cell, the relaxed fractional coordinates put every atom within 0.02 Å of its measured place."], "notes_on_the_results": {"notes": ["Relaxed CoCO₃: space group R-3c, 10 atoms in the primitive cell, 10.02 Å³ per atom, 3.94 g/cm³", "Neighbours: Co has 6 O at 2.16 Å [CoO₆ octahedron]. C has 3 O at 1.30 Å. O has 1 C at 1.30 Å and 2 Co at 2.16 Å. The shortest Co–Co distance is 3.75 Å.", "Formation energy: −1.303 eV per atom, from ferromagnetic hcp Co (space group P6_3/mmc), graphite (space group P6_3/mmc) and O₂ molecules.", "Magnetism: antiferromagnetic, with no net moment. Spins are opposed in all of the Co–Co pairs at 3.75 Å and in none at 4.77 Å. The spins form alternating (001) layers, 2.5 Å apart. The moments within atomic spheres, whose radii are about 0.4 of each atom's shortest bond and so grow with it, are Co ±2.51 μB.", "This is the lowest state found from seven collinear starts. On the structure relaxed from parallel spins, rougher runs with fewer k-points give the states these energies in meV per Co, by the share of Co–Co pairs that are opposed: this order (all at 3.75 Å and none at 4.77 Å), −26; 2/3 at 3.75 Å and 2/3 at 4.77 Å, −16.4; 1/3 at 3.75 Å and 2/3 at 4.77 Å, −14.9; half at 3.75 Å and 2/3 at 4.77 Å, −14.8; parallel, 0. With the full k-points, and relaxed only where that promised a gain, this state lies 25 meV per Co below parallel spins. Relaxing this order promised next to no gain, so its structure is the one to which the parallel start relaxed. The list leaves out further states, from −13.1 up.", "Band gap (vdW-DF2): 0.74 eV, indirect, from the zone-boundary point k = (0, 0.5, 1) to the zone-boundary point k = (0, 0, 1.5). The least direct gap is 0.88 eV, at the zone-boundary point k = (0, 0.5, 1). Here k is in the reciprocal axes of the conventional cell."]}, "run_times": {"this_calculation": ["VASP, vdW-DF2 single point, 8 runs (10 atoms): from 31 s (108 k-points, light settings) to 1.9 min (200 k-points, spin-polarised) on 16 vCPUs, summing to 8.5 min.", "VASP, vdW-DF2 single point, 4 runs (20 atoms, spin-polarised, light settings): from 42 s (49 k-points) to 2.3 min (54 k-points) on 32 vCPUs, summing to 5.9 min.", "The learned potential PET-OMat, finite-difference Hessian to precondition DFT's relaxation (10 atoms): 10 s on 4 vCPUs (AMD EPYC).", "VASP, vdW-DF2 relaxation (10 atoms, 108 k-points, spin-polarised, 3 steps): 2.1 min on 16 vCPUs (Intel Xeon).", "VASP, vdW-DF2 single point with band energies (10 atoms, 200 k-points, bands at 279 k-points, spin-polarised): 5.2 min on 16 vCPUs (AMD EPYC).", "Together these used 7.4 vCPU-hours."]}}